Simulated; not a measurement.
{"formula": "TlAgNpBr6", "space_group": "P-31c", "property": "refractive index and optical absorption", "method": {"name": "r²SCAN+rVV10 by independent particles, moved to HSE06's gap, without excitons, local fields, phonons or spin–orbit coupling", "program": "dft", "known_error": "We have no test on magnets, and in our tests on 54 other crystals with direct gaps over 1.2 eV, it missed the refractive index measured below the gap by 3% on average."}, "notes": ["In a magnet one shift for all transitions is crude, and those within an ion's own shell, which colour many such crystals, are missing. With Tl and Np, spin–orbit coupling could lower the edge by anything from almost nothing to about 1.2 eV, and no value from this spectrum is corrected for that. If p, d or f levels of Tl and Np form a band edge, spin–orbit coupling mixes them, which can brighten a weak or forbidden transition, though not one that parity forbids. r²SCAN+rVV10 misplaces the f levels of Np, so the transitions from or to them are unreliable.", "Spin–orbit coupling, which is left out, splits a partly filled f shell, and may change the gap and this spectrum markedly.", "The onsets share the error of HSE06's gap. We have no test on such magnets, and in our tests on four magnetic dioxides of actinides HSE06 missed the measured gap by 0.3 eV on average.", "Coordinates of k are in the reciprocal axes of the conventional cell.", "The remaining notes are on the crystal's structure and ground state.", "A partly filled 5f shell has several states in r²SCAN, and a calculation can end in one that is up to 0.1 eV per atom above the lowest, with another gap and another ranking of the magnetic orders.", "The ground state's moments on neptunium are the spins alone, without the orbital moments that spin–orbit coupling brings. The real moments on neptunium, and their order, may be quite different, or they may vanish.", "r²SCAN puts the filled 5f levels of neptunium too high and the empty ones too low, so the real gap may be much wider than r²SCAN's, as it was by 1.5 to 2 eV in our tests of three dioxides.", "r²SCAN+rVV10 can choose the wrong magnetic order, or give one to a crystal that really has none."], "caution": "The crystal's structure or ground state is in some doubt; see the notes after the results.", "values": {"refractive_index_at_long_wavelengths": 2.03, "electronic_permittivity": 4.11, "refractive_index_at_589_nm": 2.29, "refractive_index_at_589_nm_by_polarisation": {"across c": 2.3, "along c": 2.27}, "birefringence_at_long_wavelengths": 0.007, "birefringence_at_589_nm": 0.035, "abbe_number": null, "onset_of_direct_absorption_at_1_per_μm_eV": 2.12, "onset_above_band_gap_eV": 0.11, "onset_of_direct_absorption_at_10_per_μm_eV": 4.01, "direct_absorption_at_589_nm_per_μm": 0.67, "efficiency_of_an_ideal_solar_cell_0.5_μm_thick_by_direct_absorption_percent": 18.8}, "structure": {"cell": {"a": 7.185, "c": 14.019}, "sites": [["Tl", "2b", 0, 0, 0], ["Ag", "2c", "1/3", "2/3", 0.25], ["Np", "2d", "2/3", "1/3", 0.25], ["Br", "12i", 0.0088, 0.3692, 0.6333]], "relaxed_in": "r²SCAN+rVV10", "starting_structure": "a calculated one from the Alexandria database"}, "ground_state": {"method": "r²SCAN+rVV10", "program": "dft", "energy_above_hull_meV_per_atom": 31, "magnetic_order": "ferromagnetic", "kind_of_order_is_decided_in_this_method": false}, "notes_on_the_results": {"notes": ["Every transition is moved up by 0.95 eV, which makes the least direct gap 2.01 eV, as in HSE06. That is also its band gap.", "The transition across r²SCAN+rVV10's least direct gap, at a point near k = (0.33, 0.33, 0.44), is forbidden or nearly so: its Kane energy 2|p|²/m is under 0.01 eV. The first transition at that point whose mean Kane energy is 1 eV or more lies 2.68 eV higher.", "The polarisations' onsets lie close together: their spread, from where one reaches 1 per μm to where all do, is 0.01 eV.", "Up to 9 eV, the mean ε₂, smoothed by 0.1 eV, has 5 peaks, of which the lowest in energy and the most prominent are 1.2 at 2.3 eV, 1.1 at 3.4 eV, 4.2 at 5.4 eV and 5.0 at 6.7 eV.", "Light of 589 nm lies above the direct gap, so the index there is the real part of a complex one, which we haven't tested and which can change fast with the wavelength. The mean index doesn't rise from 656 nm to 486, where it is 2.16 and 2.01, so it has no Abbe number.", "Sunlight (AM1.5G) offers 14.4 mA/cm² above the band gap of 2.01 eV, of which a film 500 nm thick on a mirror, with no reflection at its front, absorbs 12.0. With only the radiative loss of a perfect absorber with that gap, a film's efficiency would be 18.8%.", "The remaining notes are on the crystal's structure and ground state.", "The magnetic order is undecided, since the lowest states are too close to rank with confidence. The spins lie 7.2 Å or more apart and hardly couple, so they would be paramagnetic at all but the lowest temperatures."]}, "run_times": {"this_property": ["HSE06 single point with band energies (18 atoms, 12 k-points, bands at 3 k-points, spin-polarised): 3.9 min on 16 vCPUs (Intel Xeon).", "HSE06 single point with band energies (18 atoms, 12 k-points, bands at 3 k-points, spin-polarised): 95 s on 32 vCPUs (AMD EPYC).", "PBEsol+U single point, 3 runs (18 atoms, 4 k-points, spin-polarised): 7 to 50 s each on 4 vCPUs (AMD EPYC), summing to 77 s.", "PBEsol+U search for the lowest filling of the orbitals (18 atoms, 4 k-points, spin-polarised, light settings): 96 s on 4 vCPUs (AMD EPYC).", "r²SCAN+rVV10 single point with independent-particle optics, 2 runs (18 atoms, 75 k-points, spin-polarised): 89 s (1 k-point for the optics, 55 empty bands) and 9.1 min (131 empty bands, k·p interpolation between the k-points) on 16 vCPUs (Intel Xeon).", "Together these used 4.9 vCPU-hours."]}}